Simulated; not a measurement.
{"formula": "BaCo4Sn6", "space_group": "I-42m", "property": "plasma frequency and Fermi velocity", "method": {"name": "r²SCAN", "program": "The DFT code and BoltzTraP2 26.3.1", "known_error": "In our tests on 28 metals, its plasma frequencies missed the measured ones by 13% in the median and were mostly too high, most of all in the magnets Fe and FeSn, at 1.7 and 2.6 times the measured."}, "notes": ["BoltzTraP2 interpolated the bands from 641 irreducible k-points. The sums over the Fermi surface are at 300 K, without spin–orbit coupling. The plasma frequency is Drude's, unscreened. All electrons are taken to have one mean free path λ, which isn't calculated. Correlations that make electrons heavier are left out.", "These are the figures of the magnetic order that is given, and can change much with that order.", "The remaining notes are on the crystal's structure and ground state.", "r²SCAN puts the magnetic metals Cr, Fe and Co too low in energy beside many of their compounds, so one that has been made can seem unstable, most of all where that element is among its competing phases. r²SCAN puts grey tin, the reference for Sn, about 0.1 eV per atom too far below white tin, the metal (against the real difference in Mehl et al., arXiv:2010.07168). So a metal's formation energy can be about 0.1 eV too high for each Sn atom, as our fit to measured intermetallics also finds, with a wide scatter. That changes its energy above the hull only where elemental Sn is a competing phase.", "r²SCAN can give a metal moments that are too large, or that the real one lacks, and can choose the wrong order."], "structure": {"cell": {"a": 6.846, "c": 9.353}, "sites": [["Ba", "2a", 0, 0, 0], ["Co", "8i", 0.1554, 0.1554, 0.4149], ["Sn", "4c", 0, 0.5, 0], ["Sn", "8i", 0.1885, 0.1885, 0.6986]], "relaxed_in": "r²SCAN", "starting_structure": "a calculated one from the Open Quantum Materials Database"}, "values": {"plasma_frequency_eV": 2.33, "rms_fermi_velocity_1e5_m_per_s": 3.79, "resistivity_times_mean_free_path_1e-16_ohm_m2": 37.2, "lowest_plasma_frequency_eV": 2.24, "highest_plasma_frequency_eV": 2.49, "resistivity_times_mean_free_path_along_best_axis_1e-16_ohm_m2": 31.4, "resistivity_times_mean_free_path_along_worst_axis_1e-16_ohm_m2": 41.0, "spin_polarisation_of_current_percent": 100}, "ground_state": {"method": "r²SCAN", "program": "dft", "energy_above_hull_meV_per_atom": 142, "magnetic_order": "ferromagnetic"}, "notes_on_the_results": {"notes": ["The plasma frequency is 2.24 eV in the ab plane and 2.49 along c, with a root mean square of 2.33.", "The resistivity times λ is 41.0 × 10⁻¹⁶ Ω m² in the ab plane and 31.4 along c, with a harmonic mean of 37.2.", "The mean plasma frequency is 2.33 eV for the majority spin and 0.01 eV for the minority spin, which add in squares. In these sums the two spins have 0.29 and 0.00 states per eV and atom. With one relaxation time, the current's spin polarisation is 100%, in favour of the majority spin."]}, "run_times": {"this_property": ["r²SCAN single point with band energies, 7 runs (11 atoms, 8×8×8 k-mesh, spin-polarised): from 27 s (bands at 40 k-points) to 94 s (bands at 320 k-points) on 16 vCPUs, summing to 7.6 min.", "BoltzTraP2, band interpolation and Boltzmann transport, 4 runs (11 atoms, 11 bands): from 3 s (40 irreducible k-points) to 9 s (641 irreducible k-points) on 4 vCPUs (Intel Xeon), summing to 21 s.", "Together these used 2.1 vCPU-hours."]}}